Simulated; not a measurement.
{"formula": "La2Ni2In3", "space_group": "C2/m", "property": "Bader charges", "method": {"name": "r²SCAN, with Bader's analysis of the density", "program": "our DFT code", "known_error": "In our tests on over 100 crystals, our DFT code's and VASP's mean charges of an element differed by 0.01 e in the median, and by about 0.3 e at most, in perchlorates, where our DFT code's match a calculation with all the electrons."}, "notes": ["Sites are numbered by element in the order of the structure's list, and are given only where an element's atoms differ by 0.05 e or more.", "A Bader charge is not an oxidation state: in a salt it's usually smaller, and in an alloy it also counts how the atoms share the space.", "Our own script averages the atoms' charges, and gives any maximum of the density on a bond between two like atoms of a non-metal or metalloid to those atoms.", "Electrons between the atoms, as in an electride, count as an atom's unless the density has a maximum there."], "values": {"mean_charges_e": {"La": 1.27, "Ni": -0.79, "In": -0.32}, "charges_of_unlike_sites_e": {"In1": -0.42, "In2": -0.27}, "mean_basin_volumes_Å3": {"La": 24.0, "Ni": 18.5, "In": 24.3}}, "structure": {"cell": {"a": 10.734, "b": 4.374, "c": 7.507, "beta": 116.44}, "sites": [["La", "4i", 0.3577, 0, 0.2103], ["Ni", "4i", 0.3601, 0, 0.7954], ["In", "2a", 0, 0, 0], ["In", "4i", 0.1379, 0, 0.4443]], "relaxed_in": "r²SCAN", "starting_structure": "a calculated one from the Alexandria database"}, "ground_state": {"method": "r²SCAN", "program": "our DFT code", "energy_above_hull_meV_per_atom": 74, "magnetic_order": "none"}, "run_times": {"this_property": ["Our DFT code, r²SCAN single point with Bader charges (7 atoms, 525 k-points): 45 s on 4 vCPUs (AMD EPYC)."]}}